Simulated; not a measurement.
{"formula": "Mn2CoGaN", "space_group": "C2/m", "property": "magnetic moments under pressure", "method": {"name": "r²SCAN, from cells of slightly less and more volume with the shape and atoms relaxed, at 0 K", "program": "dft", "known_error": "In our tests of r²SCAN on three strongly magnetic metals, the net moment's fall with pressure was within 12% of the measured one in two of them, but three times too small in YFe₂, and in 29 crystals whose d ln m/d ln V was 1 or more, another meta-GGA found no magnetic order in half, and typically differed by a factor of two in the rest."}, "notes": ["r²SCAN can give V, Cr or Mn moments that are too large, or that the real metal lacks, and may then make it far too soft. In one test, on ten metals in which a third or more of the atoms were of those elements and had at least 1 μB, three bulk moduli were 24 to 43% below the measured ones, and the rest within 18%.", "The remaining notes are on the crystal's structure and ground state.", "A non-collinear magnetic order, of which none was calculated, may be lower.", "r²SCAN can give a metal moments that are too large, or that the real one lacks, and can choose the wrong order."], "caution": "The crystal's structure or ground state is in some doubt; see the notes after the results.", "structure": {"cell": {"a": 5.546, "b": 5.507, "c": 3.864, "beta": 93.53}, "sites": [["Mn", "4e", 0.25, 0.25, 0], ["Co", "2c", 0, 0, 0.5], ["Ga", "2d", 0, 0.5, 0.5], ["N", "2a", 0, 0, 0]], "relaxed_in": "r²SCAN", "starting_structure": "a calculated one from the Alexandria database"}, "values": {"log_moment_slope_with_log_volume": 0.97, "hydrostatic_bulk_modulus_GPa": 135}, "ground_state": {"method": "r²SCAN", "program": "dft", "energy_above_hull_meV_per_atom": 131, "magnetic_order": "antiferromagnetic"}, "notes_on_the_results": {"notes": ["With 2% less and more volume (steps of 0.02 in ln V), and the shape and atoms relaxed, in the same magnetic order, the pressure changes by +2.83 and −2.58 GPa, which is a bulk modulus of 135 GPa. Each 1% of volume changes a by 0.36%, b by 0.32% and c by 0.33%, and the angles too.", "The integral of the spin density's size, which is 1.71 μB per atom, changes by −1.97% when squeezed and by +1.92% when stretched, so d ln m/d ln V is 0.97.", "The remaining notes are on the crystal's structure and ground state.", "The crystal's relaxation began in space group P4/mmm with 5 atoms in the primitive cell, and didn't keep that symmetry.", "Against the structure on which the magnetic orders were first compared, the lowest one's relaxation strains the crystal by up to 4.2%."]}, "run_times": {"this_property": ["r²SCAN relaxation in a fixed cell, 7 runs (10 atoms, 9×9×9 k-mesh, spin-polarised, 1 step): 15 to 40 s each on 16 vCPUs (Intel Xeon), summing to 3.0 min."]}}